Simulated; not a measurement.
{"formula": "Pb2O3", "space_group": "P2_1/c", "property": "electric field gradients and quadrupole couplings", "method": {"name": "r²SCAN", "program": "dft", "known_error": "In our tests on 74 crystals, 83 quadrupole couplings of various elements lay typically 10% from the measured ones, and within 25% four times in five, though small ones can be far off."}, "notes": ["The gradients are for atoms at rest. Vzz is the tensor's principal value of largest size. A coupling is the size of eQVzz/h, for the isotope's tabulated quadrupole moment Q (Stone, IAEA, INDC(NDS)-0833, 2021). A site's number counts its element's sites in the structure's order.", "Spin–orbit coupling is left out, which can move the gradients at and beside Pb. In our tests it moved some heavy elements' by next to nothing, and Bi's in Bi₂Se₃ by over half.", "We haven't compared a gradient at Pb1 and Pb2 with measurement, so the known error doesn't cover it.", "The remaining notes are on the crystal's structure and ground state.", "The gap in r²SCAN is typically 20 to 30% too narrow, by our tests."], "caution": "Some of these results are doubtful; see the notes after them.", "structure": {"cell": {"a": 7.603, "b": 5.672, "c": 7.878, "beta": 113.01}, "sites": [["Pb", "4e", 0.0872, 0.2457, 0.1165], ["Pb", "4e", 0.3876, 0.7421, 0.8498], ["O", "4e", 0.063, 0.0695, 0.3584], ["O", "4e", 0.1906, 0.5899, 0.5511], ["O", "4e", 0.3677, 0.1271, 0.762]], "relaxed_in": "r²SCAN", "starting_structure": "a calculated one from the Materials Project"}, "values": {"sites": {"Pb1": {"Vzz_1e21_V_per_m2": -15.9, "asymmetry": 0.84}, "Pb2": {"Vzz_1e21_V_per_m2": -21.0, "asymmetry": 0.96}, "O1": {"Vzz_1e21_V_per_m2": -9.63, "asymmetry": 0.41, "Vzz_axis": "at 85° to its shortest bond (to Pb)", "isotope": "17O", "quadrupole_coupling_size_MHz": 5.96, "highest_NQR_line_MHz": 1.73}, "O2": {"Vzz_1e21_V_per_m2": -7.12, "asymmetry": 0.46, "Vzz_axis": "at 79° to its shortest bond (to Pb)", "isotope": "17O", "quadrupole_coupling_size_MHz": 4.41, "highest_NQR_line_MHz": 1.27}, "O3": {"Vzz_1e21_V_per_m2": 8.93, "asymmetry": 0.76, "Vzz_axis": "towards a neighbouring Pb", "isotope": "17O", "quadrupole_coupling_size_MHz": 5.53, "highest_NQR_line_MHz": 1.52}}}, "ground_state": {"method": "r²SCAN", "program": "dft", "energy_above_hull_meV_per_atom": 9, "magnetic_order": "none"}, "notes_on_the_results": {"notes": ["By Löwdin's projections, O1's p orbital along the axis of Vzz holds 1.83 electrons, and the two across it 1.57 each on average; O2's p orbital along the axis of Vzz holds 1.78 electrons, and the two across it 1.59 each on average; O3's p orbital along the axis of Vzz holds 1.50 electrons, and the two across it 1.73 each on average. These counts move charge from anions to cations, so they compare only between sites with like neighbours, and to about 0.03 electron. They can explain a change of tens of percent in a gradient, but no smaller one.", "Where the asymmetry is near 1, Vzz's sign and axis say little.", "The remaining notes are on the crystal's structure and ground state.", "Learned potentials relaxed some other structures of this formula and put them higher, and DFT didn't calculate them, so one may still be lower."]}, "run_times": {"this_property": ["r²SCAN single point with electric field gradients (20 atoms, 120 k-points): 12 s on 16 vCPUs (Intel Xeon).", "r²SCAN single point (20 atoms, 120 k-points): 9 s on 16 vCPUs (AMD EPYC).", "Together these used 5.6 vCPU-minutes."]}}